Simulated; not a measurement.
{"material": "amorphous SiO₂/largely crystalline HfO₂ with an oxide layer of Ho", "family": "dipole layers between amorphous silica and largely crystalline hafnia", "design": {"dopant": "Ho", "codopant": null, "share": 50}, "added_cations_1e14_per_cm2": {"Ho": 7.26}, "method": "Learned potentials made this structure. NEP89 quenched the two films, and PET-MAD relaxed them, and then, with every mass set to 25 u, melted the middle of the stack at 5000 K, held it at 3200 K for 4.5 ps, cooled it to 1400 K in 9 ps and then to 100 K, and relaxed it. r²SCAN in our DFT code at 500 eV (PAW, Γ point, dipole correction) then relaxed it for up to 12 steps, towards 0.12 eV/Å. Atoms tagged 0 stayed where the potentials put them, and those tagged 2 moved as one body. The undoped stacks' and crystalline oxides' values were calculated beforehand in our DFT code, with the same PAW files. A threshold shift is the vacuum step of a blank, which is the same stack with a layer of HfO₂, less this stack's. The learned potential is poor for open 4f shells, so it melted Y in place of Ho, and only the DFT relaxation tells the two apart. There Ho is trivalent, with its 4f electrons held in the core, so their levels are left out of the gap.", "check_against_measurements": "This method missed its check: for six elements, differences between mean shifts were 0.32 V off, where 0.25 was allowed and predicting no change gives 0.44. That supports a large change's direction, and not its size. The other quantities are unchecked. No measured shift was compared for Ho.", "limits": "There is no silicon channel, gate metal or fixed charge, and the layer was put at the interface by hand. The potentials have no explicit long-range electrostatics. PET-MAD's energies favour large dipoles more than r²SCAN's do, so it probably exaggerates differences between layers. The slab's free faces can set its gap. The melt's height is fixed by an assumed volume for each oxide, which the added thickness mostly repeats.", "note": "This is one small glass. Its step scatters from glass to glass by 0.6 to 1.2 V, depending on the layer, so only the mean of many is a prediction. A state's shares are as our DFT code divides it among the atoms, and another division would give other shares.", "caution": "Some of these results are doubtful; see the notes after them.", "zero_of_the_shifts": "The blank only adds HfO₂ to HfO₂, which should shift nothing, yet its vacuum step lies 0.26 ± 0.05 V from that of the stack with no layer, for an unknown cause. So the zero of these shifts is unsure by about that much, and those from the blank were mostly more negative than the measured ones.", "threshold_shift_of_all_cells_V": {"mean": -0.288, "standard_error": 0.065, "cells": 128, "mean_from_the_stack_with_no_layer": -0.023}, "r2SCAN": {"vacuum_step_hafnia_less_silica_eV": -2.204, "slab_gap_eV": 3.43, "highest_filled_state_shares": {"O": 0.95, "Si": 0.03, "Hf": 0.0, "Ho": 0.01}, "lowest_empty_state_shares": {"O": 0.41, "Si": 0.0, "Hf": 0.58, "Ho": 0.01}, "threshold_shift_V": 0.644, "largest_force_left_eV_per_angstrom": 0.383, "dopants": {"Ho": {"effective_coordination_number": 5.52, "oxygen_bond_angstrom": 2.266, "share_of_its_oxygens_on_Si": 0.27, "share_of_its_oxygens_on_Hf": 0.79}}, "Si_O_Si_bridges": 45, "oxygens_on_one_Si": 7, "O_O_bonds": 0}, "structure_from_the_learned_potentials": {"cell_angstrom": [10.5, 10.5, 29.0], "elements": "O O Si O O O O Si Si O O Si O O O Si O O Si Si Si O O Si O O O Si O O Si Si O O O O O Si Si O O O Si Si O O Si O O Si O O O O O O O O O Si O Si Si O O O O Si Si O O Si O Hf O Hf O Hf Hf O O Hf Hf O O O O Hf O O O O O O O Hf O Hf O Hf O Hf O O Hf O O Hf O O O Hf O Hf O O O O O Hf O O O Hf O O O O Hf Hf O Hf Hf Hf O O O Hf O O O O O Hf O O O O Ho O Ho O Ho O Ho O O O O Ho O Ho Ho Ho", "tags": "01110100010100111001001000001100110001001010111011101010000110101111011111221112112122221122211211111212211122222222111112111212122112122221122211111111111111111111", "positions_angstrom": [[2.293, 9.936, 7.182], [7.79, 0.496, 10.01], [5.127, 7.403, 12.31], [3.425, 3.241, 10.698], [10.026, 10.475, 7.387], [10.129, 5.538, 11.669], [7.614, 9.796, 6.078], [3.198, 8.731, 6.588], [0.568, 2.601, 8.655], [6.04, 0.401, 13.22], [9.346, 1.275, 5.29], [4.907, 0.06, 12.139], [1.461, 1.271, 8.663], [9.196, 4.045, 5.422], [3.819, 1.326, 12.635], [6.625, 5.975, 9.77], [4.622, 8.951, 12.187], [6.15, 9.936, 8.234], [1.002, 10.329, 8.081], [7.198, 3.688, 11.579], [3.392, 6.002, 7.464], [3.493, 7.612, 7.74], [5.975, 7.246, 13.728], [0.441, 7.893, 5.787], [5.853, 1.203, 6.272], [0.282, 7.858, 7.429], [1.754, 5.787, 7.53], [6.083, 5.442, 6.729], [8.135, 6.459, 10.118], [5.217, 0.366, 10.586], [0.398, 6.431, 8.239], [9.341, 2.633, 6.211], [6.695, 4.374, 10.174], [3.449, 3.808, 13.324], [2.081, 8.043, 5.515], [0.166, 2.857, 7.113], [4.703, 9.292, 6.106], [2.821, 4.404, 9.72], [6.062, 10.117, 6.617], [10.09, 9.16, 5.206], [1.412, 2.543, 12.476], [6.029, 2.026, 8.733], [3.034, 5.423, 13.493], [9.2, 10.286, 5.982], [0.845, 9.426, 9.431], [1.381, 3.833, 9.242], [0.808, 9.502, 11.031], [9.614, 5.577, 7.643], [9.977, 0.135, 11.407], [3.001, 2.705, 12.166], [9.804, 2.224, 9.594], [6.267, 6.156, 8.172], [3.89, 6.426, 12.595], [4.55, 5.86, 6.262], [1.953, 10.261, 11.812], [10.116, 6.56, 5.275], [7.469, 5.895, 5.956], [5.995, 3.833, 6.733], [8.076, 2.392, 7.19], [6.286, 0.564, 9.406], [2.43, 5.699, 10.611], [9.087, 5.544, 6.067], [9.035, 1.288, 10.658], [3.85, 4.76, 8.433], [0.879, 7.987, 11.718], [1.512, 5.603, 12.963], [5.728, 6.839, 10.872], [1.047, 6.388, 11.284], [6.465, 2.39, 7.215], [8.417, 2.51, 11.628], [0.396, 6.676, 9.76], [8.652, 6.259, 11.646], [6.604, 1.685, 19.208], [1.21, 0.172, 19.623], [4.812, 0.746, 21.785], [8.304, 2.008, 23.363], [7.936, 4.925, 12.403], [1.586, 3.275, 19.673], [8.597, 0.897, 15.206], [6.55, 3.159, 23.792], [9.854, 7.342, 15.242], [3.209, 0.4, 16.668], [10.05, 4.593, 22.261], [0.179, 1.935, 19.119], [4.811, 5.996, 21.779], [10.057, 0.717, 23.738], [1.3, 0.751, 21.78], [4.806, 7.255, 23.361], [10.319, 2.048, 14.678], [2.136, 2.096, 16.774], [10.059, 8.408, 23.79], [8.307, 8.724, 21.977], [4.808, 8.722, 21.972], [6.534, 9.499, 20.106], [4.564, 3.561, 18.366], [4.804, 2.008, 23.364], [8.952, 4.272, 17.771], [4.788, 5.56, 19.223], [8.296, 8.62, 18.096], [5.663, 2.264, 14.085], [2.288, 9.937, 15.219], [1.301, 2.008, 23.362], [4.828, 5.868, 17.246], [1.3, 3.475, 21.971], [1.303, 7.259, 23.357], [4.472, 1.66, 15.707], [3.325, 7.072, 19.324], [9.408, 5.907, 16.563], [6.56, 0.718, 23.735], [4.803, 3.47, 21.969], [3.053, 5.966, 23.723], [10.056, 9.845, 22.264], [8.299, 6.001, 21.78], [3.052, 4.589, 22.258], [8.301, 3.474, 21.973], [1.295, 5.999, 21.777], [4.689, 9.844, 17.874], [3.101, 4.597, 20.226], [3.011, 9.698, 20.206], [5.61, 5.976, 15.432], [9.876, 7.088, 19.919], [3.054, 8.406, 23.789], [1.599, 10.026, 17.791], [4.965, 2.457, 19.94], [10.398, 4.485, 20.162], [6.554, 5.966, 23.737], [7.537, 2.37, 14.499], [6.554, 8.408, 23.794], [4.603, 8.689, 19.539], [6.559, 9.841, 22.266], [8.312, 0.75, 21.782], [1.02, 6.239, 19.407], [8.068, 7.927, 19.853], [6.552, 4.593, 22.263], [7.286, 9.966, 15.688], [10.051, 3.16, 23.79], [3.054, 0.716, 23.731], [8.305, 7.256, 23.365], [3.053, 3.157, 23.789], [6.335, 4.215, 20.143], [10.08, 9.806, 20.182], [1.306, 8.725, 21.967], [10.05, 5.967, 23.733], [3.057, 9.841, 22.264], [5.517, 4.087, 15.183], [8.783, 1.346, 17.109], [6.147, 7.067, 19.494], [10.307, 4.597, 15.408], [0.033, 2.85, 16.817], [2.973, 1.796, 19.726], [8.052, 8.204, 14.454], [7.498, 6.409, 15.912], [3.6, 3.779, 16.458], [3.37, 5.703, 15.047], [8.361, 3.122, 19.45], [8.506, 7.577, 12.482], [0.475, 6.873, 17.566], [9.9, 9.904, 14.635], [1.542, 4.434, 18.083], [0.616, 8.741, 16.222], [5.909, 3.158, 12.316], [10.296, 3.928, 13.341], [1.129, 0.52, 13.61], [7.056, 10.381, 17.862]]}, "structure_after_r2SCAN": {"cell_angstrom": [10.5, 10.5, 29.0], "elements": "O O Si O O O O Si Si O O Si O O O Si O O Si Si Si O O Si O O O Si O O Si Si O O O O O Si Si O O O Si Si O O Si O O Si O O O O O O O O O Si O Si Si O O O O Si Si O O Si O Hf O Hf O Hf Hf O O Hf Hf O O O O Hf O O O O O O O Hf O Hf O Hf O Hf O O Hf O O Hf O O O Hf O Hf O O O O O Hf O O O Hf O O O O Hf Hf O Hf Hf Hf O O O Hf O O O O O Hf O O O O Ho O Ho O Ho O Ho O O O O Ho O Ho Ho Ho", "tags": "01110100010100111001001000001100110001001010111011101010000110101111011111221112112122221122211211111212211122222222111112111212122112122221122211111111111111111111", "positions_angstrom": [[2.293, 9.936, 7.182], [7.702, 0.506, 10.059], [5.267, 7.5, 12.197], [3.539, 3.29, 10.654], [10.026, 10.475, 7.387], [10.264, 5.494, 11.726], [7.614, 9.796, 6.078], [3.198, 8.731, 6.588], [0.568, 2.601, 8.655], [6.056, 0.336, 13.075], [9.346, 1.275, 5.29], [4.835, 0.062, 12.073], [1.461, 1.271, 8.663], [9.196, 4.045, 5.422], [3.79, 1.346, 12.588], [6.695, 6.029, 9.733], [4.518, 8.949, 12.126], [6.15, 9.936, 8.234], [1.002, 10.329, 8.081], [7.203, 3.721, 11.502], [3.392, 6.002, 7.464], [3.493, 7.612, 7.74], [6.164, 7.482, 13.589], [0.441, 7.893, 5.787], [5.853, 1.203, 6.272], [0.282, 7.858, 7.429], [1.754, 5.787, 7.53], [6.083, 5.442, 6.729], [8.255, 6.35, 10.049], [5.103, 0.362, 10.515], [0.398, 6.431, 8.239], [9.341, 2.633, 6.211], [6.606, 4.439, 10.172], [3.416, 3.839, 13.305], [2.081, 8.043, 5.515], [0.166, 2.857, 7.113], [4.703, 9.292, 6.106], [2.834, 4.419, 9.709], [6.062, 10.117, 6.617], [10.09, 9.16, 5.206], [1.45, 2.612, 12.302], [6.029, 2.026, 8.733], [3.182, 5.489, 13.397], [9.2, 10.286, 5.982], [0.869, 9.456, 9.446], [1.384, 3.815, 9.288], [0.768, 9.571, 11.052], [9.614, 5.577, 7.643], [9.907, 0.133, 11.334], [3.045, 2.773, 12.094], [9.758, 2.186, 9.501], [6.267, 6.156, 8.172], [4.341, 6.202, 12.511], [4.55, 5.86, 6.262], [1.896, 10.322, 11.856], [10.116, 6.56, 5.275], [7.469, 5.895, 5.956], [5.995, 3.833, 6.733], [8.076, 2.392, 7.19], [6.231, 0.565, 9.397], [2.504, 5.726, 10.599], [9.087, 5.544, 6.067], [9.004, 1.276, 10.587], [3.85, 4.76, 8.433], [0.858, 8.05, 11.681], [1.741, 6.001, 12.928], [5.901, 7.07, 10.742], [1.141, 6.447, 11.318], [6.465, 2.39, 7.215], [8.466, 2.588, 11.505], [0.438, 6.642, 9.77], [8.796, 6.224, 11.573], [6.899, 1.721, 18.833], [1.651, 0.351, 19.19], [5.241, 0.932, 21.394], [8.733, 2.194, 22.973], [7.98, 4.934, 12.333], [2.025, 3.484, 19.201], [9.136, 0.84, 15.143], [6.979, 3.345, 23.402], [10.103, 7.424, 15.034], [3.66, 0.246, 16.352], [10.479, 4.779, 21.871], [0.596, 2.125, 18.728], [5.24, 6.182, 21.389], [10.486, 0.903, 23.348], [1.73, 0.937, 21.39], [5.235, 7.441, 22.971], [10.66, 2.066, 14.513], [2.473, 1.848, 15.888], [10.489, 8.594, 23.4], [8.736, 8.91, 21.587], [5.238, 8.908, 21.582], [6.969, 9.608, 19.753], [5.006, 3.701, 17.914], [5.234, 2.194, 22.974], [9.339, 4.288, 17.508], [5.218, 5.654, 18.802], [8.566, 8.639, 17.741], [6.191, 2.125, 14.049], [2.977, 9.676, 14.914], [1.731, 2.194, 22.972], [5.28, 6.145, 16.919], [1.73, 3.661, 21.581], [1.732, 7.445, 22.967], [5.088, 1.574, 15.716], [3.701, 7.176, 19.027], [9.63, 5.926, 16.247], [6.99, 0.904, 23.345], [5.233, 3.656, 21.579], [3.483, 6.152, 23.333], [10.486, 10.031, 21.874], [8.729, 6.187, 21.39], [3.482, 4.775, 21.868], [8.731, 3.66, 21.583], [1.725, 6.185, 21.387], [5.13, 9.748, 17.558], [3.585, 4.665, 19.828], [3.437, 9.854, 19.829], [5.822, 5.977, 15.065], [10.341, 7.501, 19.744], [3.483, 8.592, 23.399], [2.013, 9.955, 17.438], [5.334, 2.635, 19.524], [10.977, 4.808, 19.698], [6.984, 6.152, 23.346], [8.099, 2.302, 14.237], [6.983, 8.594, 23.404], [4.996, 8.728, 19.272], [6.989, 10.027, 21.876], [8.741, 0.936, 21.392], [1.38, 6.592, 19.214], [8.4, 8.044, 19.528], [6.982, 4.779, 21.873], [7.64, 10.062, 15.374], [10.481, 3.346, 23.4], [3.483, 0.902, 23.341], [8.735, 7.442, 22.975], [3.482, 3.343, 23.398], [6.736, 4.302, 19.745], [10.515, 10.093, 19.81], [1.736, 8.911, 21.577], [10.48, 6.153, 23.343], [3.486, 10.027, 21.874], [5.809, 4.053, 14.897], [9.075, 1.447, 17.007], [6.548, 7.144, 19.222], [10.382, 4.603, 15.035], [0.451, 2.989, 16.469], [3.348, 1.919, 19.191], [8.24, 8.188, 14.298], [7.755, 6.364, 15.534], [3.897, 3.619, 16.05], [3.596, 5.728, 14.949], [8.751, 2.921, 18.98], [8.649, 7.58, 12.343], [0.806, 6.767, 17.297], [10.587, 9.988, 14.753], [2.134, 4.14, 17.388], [1.263, 8.469, 15.811], [6.008, 3.063, 12.3], [10.059, 3.63, 13.098], [1.683, 0.694, 13.737], [7.312, 10.409, 17.542]]}, "notes_on_the_results": {"known_limit": "Where our DFT code holds a lanthanide's 4f shell in the core, it uses pslibrary's PAW files with an added f projector. That projector was set by agreement with VASP, so a repeat in VASP isn't wholly independent. "}, "run_times": ["melt and quench of 2 cells with the learned potential PET-MAD, 64 runs (164 atoms): 2,412 to 5,199 s each on 4 vCPUs (AMD EPYC, Intel Xeon).", "r²SCAN relaxation in our DFT code, 128 runs (164 atoms): 117 to 1,041 s each on 16 vCPUs (AMD EPYC, Intel Xeon).", "HSE06 single point in our DFT code, 4 runs (164 atoms): 493 to 879 s each on 16 vCPUs (AMD EPYC, Intel Xeon)."]}